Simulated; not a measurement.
{"formula": "Y3Mg3Rh2Pt", "space_group": "P-62m", "property": "relaxed structure and formation energy", "method": {"name": "r²SCAN", "program": "dft", "known_error": "On alloys and other crystals with few anions or none in our tests, it missed measured formation enthalpies by 0.05 eV per atom and volumes by 1.5% on average. Its competing phases and elements may have used any of our builds. Put on one zero, their energies agreed within 0.13 meV per atom in nine of ten, but about one magnetic run in fifty ended in another state."}, "notes": ["A learned potential took the relaxation's first steps, and DFT finished it. No distortion of lower symmetry was looked for, except any that an order of spins or orbitals brings, so the crystal may be unstable against one.", "The values with spin–orbit coupling rest on a further run, with no atom moved. All the others leave it out.", "The hull is built from a list of measured and predicted phases of these elements, in the same method. Most of those were relaxed by a learned potential and then loosely by DFT, which in a few left the potential's cell as it was.", "In our tests the cohesive energies of 22 transition metals missed by 0.4 eV per atom on average, and a compound carries its elements' errors in proportion.", "The states at the Fermi level are averaged over about 0.1 eV.", "The formation energy is relative to hcp Y (ferromagnetic in r²SCAN, unlike the real metal; the moments lower that metal by about 40 meV per Y atom), hcp Mg, fcc Rh and fcc Pt.", "Our list of phases has no other structure of this formula, so none was compared."], "structure": {"cell": {"a": 7.31, "c": 4.04}, "sites": [["Y", "3f", 0.4125, 0, 0], ["Mg", "3g", 0.7546, 0, 0.5], ["Rh", "2d", "1/3", "2/3", 0.5], ["Pt", "1a", 0, 0, 0]], "relaxed_in": "r²SCAN", "before_relaxation": {"source": "a calculated one from the Open Quantum Materials Database", "space_group": "P-62m", "cell": {"a": 7.319, "c": 4.058}, "sites": [["Y", "3f", 0.4124, 0, 0], ["Mg", "3g", 0.7532, 0, 0.5], ["Rh", "2d", "1/3", "2/3", 0.5], ["Pt", "1a", 0, 0, 0]]}}, "values": {"formation_energy_eV_per_atom": -0.774, "energy_above_hull_meV_per_atom": 8, "cohesive_energy_eV_per_atom": 4.56, "band_gap_eV": 0.0, "states_at_fermi_level_per_eV_per_atom": 0.65, "unenhanced_sommerfeld_coefficient_mJ_per_K2_per_mol_of_atoms": 1.54, "density_g_per_cm3": 6.58, "volume_Å3_per_atom": 20.78, "magnetic_order": "none", "formation_energy_with_spin_orbit_eV_per_atom": -0.767, "band_gap_with_spin_orbit_eV": 0.0, "states_at_fermi_level_with_spin_orbit_per_eV_per_atom": 0.62, "dimensions_of_bonding": 3, "is_polar": false, "nearest_neighbours_Å": {"Mg–Pt": 2.7, "Mg–Rh": 2.81, "Y–Rh": 2.99}, "neighbours": {"Y": "4 Rh at 2.99 Å, 1 Pt at 3.02 Å and 6 Mg (2 at 3.21 and 4 at 3.31 Å)", "Mg": "2 Pt at 2.70 Å, 2 Rh at 2.81 Å, 2 Mg at 3.11 Å and 6 Y (2 at 3.21 and 4 at 3.31 Å)", "Rh": "3 Mg at 2.81 Å and 6 Y at 2.99 Å", "Pt": "6 Mg at 2.70 Å and 3 Y at 3.02 Å"}, "shortest_distances_of_other_pairs_Å": {"Y–Y": 3.82}, "lowest_mixture_of_other_formulas": [{"formula": "YMgRh", "space_group": "Pnma", "share_of_atoms": 0.667, "formation_energy_eV_per_atom": -0.664, "structure_is_by_analogy": true}, {"formula": "YMgPt", "space_group": "Pnma", "share_of_atoms": 0.333, "formation_energy_eV_per_atom": -1.016, "structure_is_from": "our own calculations"}], "energy_above_that_mixture_meV_per_atom": 8}, "notes_on_the_results": {"notes": ["No lower state came from starting with parallel or opposed spins."]}, "run_times": {"relaxation_and_ground_state": ["The learned potential PET-MAD, first guess at the structure, which DFT may not use (9 atoms): 18 s on 4 vCPUs (Intel Xeon).", "r²SCAN single point, 11 runs: from 10 s (9 atoms, 225 k-points, light settings) to 36 s (18 atoms, 5×5×5 k-mesh, spin-polarised, light settings) on 4 vCPUs (AMD EPYC), summing to 3.4 min.", "r²SCAN single point, 3 runs (18 atoms, spin-polarised, light settings): from 24 s (162 k-points) to 27 s (180 k-points) on 16 vCPUs (AMD EPYC), summing to 76 s.", "r²SCAN relaxation (9 atoms, 225 k-points, 5 steps): 21 s on 4 vCPUs (AMD EPYC).", "r²SCAN relaxation (9 atoms, 588 k-points, 5 steps): 13 s on 16 vCPUs (AMD EPYC).", "r²SCAN single point with band energies (9 atoms, 360 k-points, bands at 120 k-points): 8 s on 16 vCPUs (AMD EPYC).", "r²SCAN single point with density of states (9 atoms, 112 k-points, 896-point k-mesh for the density of states): 20 s on 4 vCPUs (AMD EPYC).", "r²SCAN+SOC single point with density of states (9 atoms, 112 k-points, 896-point k-mesh for the density of states): 17 s on 16 vCPUs (AMD EPYC).", "Together these used 48 vCPU-minutes."]}}